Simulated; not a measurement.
{"formula": "Y2Ga", "space_group": "Pnma", "property": "magnetic ordering temperature, exchange couplings and magnons", "method": {"name": "r²SCAN linear response, with a classical Monte Carlo", "program": "The DFT code and UppASD 6.0.2"}, "notes": ["These values belong to the calculated collinear order, which may well not be the real one, and another order would have others.", "The spins are turned slightly, with all the electrons free to relax, and the energy is mapped on E = −Σ J e·e over pairs of unit vectors, so a positive J favours parallel spins.", "The Curie–Weiss temperature is much rougher than an ordering temperature, and can have the wrong sign where couplings compete.", "A coupling's neighbours are the number of such pairs that an atom of its first site has, on average.", "An element's sites are numbered as they come in the structure.", "The remaining notes are on the crystal's structure and ground state.", "r²SCAN can give a metal moments that are too large, or that the real one lacks, and can choose the wrong order."], "caution": "Some of these results are doubtful; see the notes after them.", "values": {"curie_temperature_K": 325, "mean_field_temperature_K": 402, "curie_weiss_temperature_K": 402, "model_keeps_the_order": true, "magnon_bandwidth_meV": 265, "spin_wave_stiffness_meV_Å2": 1010, "exchange_stiffness_pJ_per_m": 5.2, "mean_spins_with_what_they_induce_μB": {"Y1": 1.03}, "chief_couplings": [{"pair": "Y1–Y1", "distance_Å": 3.79, "neighbours": 2, "J_meV": 18.4}, {"pair": "Y1–Y1", "distance_Å": 4.2, "neighbours": 2, "J_meV": 6.6}, {"pair": "Y1–Y1", "distance_Å": 4.49, "neighbours": 2, "J_meV": 7.3}, {"pair": "Y1–Y1", "distance_Å": 6.13, "neighbours": 4, "J_meV": 2.4}, {"pair": "Y1–Y1", "distance_Å": 6.56, "neighbours": 2, "J_meV": 2.4}, {"pair": "Y1–Y1", "distance_Å": 6.73, "neighbours": 4, "J_meV": 2.4}]}, "structure": {"cell": {"a": 7.805, "b": 4.494, "c": 9.147}, "sites": [["Y", "4c", 0.0315, 0.25, 0.1645], ["Y", "4c", 0.1402, 0.25, 0.5712], ["Ga", "4c", 0.2527, 0.25, 0.8766]], "relaxed_in": "r²SCAN", "starting_structure": "a calculated one from the Open Quantum Materials Database"}, "ground_state": {"method": "r²SCAN", "program": "dft", "energy_above_hull_meV_per_atom": 31, "magnetic_order": "ferromagnetic"}, "notes_on_the_results": {"notes": ["In this calculation it is a metal. The moment on Y2 (0.47 μB) counts as induced, and not as a spin. Induced moments are by Hirshfeld's partitioning.", "All of one atom's couplings add up to: Y1 +104 meV. The model fades them out between 12 and 24 Å, and each sum is of the faded ones, though the chief couplings are given whole.", "In the model this order is stable against every small turn, so no spiral, canting or other order lies lower.", "Moments this small change their size as they turn, which the model leaves out, so the temperatures may be wrong by a factor of two or more.", "The magnons are from linear spin-wave theory without anisotropy. Their stiffness is the geometric mean of three principal values that run from 830 to 1400 meV Å². The higher magnons would be broadened by the electrons' spin flips. The model holds these small moments at a fixed size, so its magnons may be far off.", "The response is on a k-mesh of 352 points, with a smearing of 0.1 eV.", "A metal's distant couplings converge slowly. In our test on 142 metals of up to 16 atoms, by the force theorem, a k-mesh 1.5 times as fine, with the couplings faded out by 36 Å, changed the mean-field temperature by a median 1%. It changed those stiffnesses and magnon speeds that we would give as values by a median 3%, and one in ten by over 14%, and it reversed the order's stability against small turns in 9 of the metals.", "The remaining notes are on the crystal's structure and ground state.", "The crystal's relaxation moved far from the starting structure."]}, "run_times": {"this_property": ["r²SCAN single point (12 atoms, 54 k-points, spin-polarised, light settings): 16 s on 4 vCPUs (AMD EPYC).", "r²SCAN single point with exchange couplings (12 atoms, 352 k-points, spin-polarised): 17 min on 16 vCPUs (Intel Xeon).", "UppASD, classical Heisenberg Monte Carlo temperature scan with the model's ground state and spin waves (4 spins and 1,408 couplings per cell, supercells of some thousands of spins): 5.2 min on 2 vCPUs (AMD EPYC).", "Together these used 4.6 vCPU-hours."]}}